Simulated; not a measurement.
{"formula": "Hf2FeCoIr2In2", "space_group": "P-4m2", "property": "plasma frequency and Fermi velocity", "method": {"name": "r²SCAN", "program": "The DFT code and BoltzTraP2 26.3.1", "known_error": "In our tests on 28 metals, its plasma frequencies missed the measured ones by 13% in the median and were mostly too high, most of all in the magnets Fe and FeSn, at 1.7 and 2.6 times the measured."}, "notes": ["BoltzTraP2 interpolated the bands from 270 irreducible k-points. The sums over the Fermi surface are at 300 K, without spin–orbit coupling, averaged over magnetic domains. The plasma frequency is Drude's, unscreened. All electrons are taken to have one mean free path λ, which isn't calculated. Correlations that make electrons heavier are left out.", "These are the figures of the magnetic order that is given, and can change much with that order.", "The remaining notes are on the crystal's structure and ground state.", "r²SCAN puts the magnetic metals Cr, Fe and Co too low in energy beside many of their compounds, so one that has been made can seem unstable, most of all where that element is among its competing phases.", "r²SCAN can give a metal moments that are too large, or that the real one lacks, and can choose the wrong order."], "caution": "The crystal's structure or ground state is in some doubt; see the notes after the results.", "structure": {"cell": {"a": 4.545, "c": 6.371}, "sites": [["Hf", "2g", 0, 0.5, 0.2514], ["Fe", "1a", 0, 0, 0], ["Co", "1c", 0.5, 0.5, 0.5], ["Ir", "1b", 0.5, 0.5, 0], ["Ir", "1d", 0, 0, 0.5], ["In", "2g", 0, 0.5, 0.749]], "relaxed_in": "r²SCAN", "starting_structure": "a calculated one from the Open Quantum Materials Database"}, "values": {"plasma_frequency_eV": 3.4, "rms_fermi_velocity_1e5_m_per_s": 4.94, "resistivity_times_mean_free_path_1e-16_ohm_m2": 22.1, "lowest_plasma_frequency_eV": 3.34, "highest_plasma_frequency_eV": 3.42, "resistivity_times_mean_free_path_along_best_axis_1e-16_ohm_m2": 21.8, "resistivity_times_mean_free_path_along_worst_axis_1e-16_ohm_m2": 22.8, "spin_polarisation_of_current_percent": 16}, "ground_state": {"method": "r²SCAN", "program": "dft", "energy_above_hull_meV_per_atom": 101, "magnetic_order": "ferrimagnetic"}, "notes_on_the_results": {"notes": ["The plasma frequency is 3.42 eV in the ab plane and 3.34 along c, with a root mean square of 3.40.", "The resistivity times λ is 21.8 × 10⁻¹⁶ Ω m² in the ab plane and 22.8 along c, with a harmonic mean of 22.1.", "The mean plasma frequency is 2.59 eV for the majority spin and 2.20 eV for the minority spin, which add in squares. In these sums the two spins have 0.14 and 0.16 states per eV and atom, with root-mean-square velocities of 5.52 and 4.38 × 10⁵ m/s. With one relaxation time, the current's spin polarisation is 16%, in favour of the majority spin.", "The remaining notes are on the crystal's structure and ground state.", "In its magnetic order, a distortion strains the crystal by up to 0.3% and shifts atoms by up to 0.01 Å, which is averaged out in the structure that is given.", "The search for the ground state has two passes, and its times and messages cover both. That descent is used where it ends clearly lower. The competing phases had no such descent, so a magnetic one may have a lower state too, which would raise the crystal against it.", "The filling of the orbitals can lower the symmetry, and so split sites and k-points that would be equivalent. The space group, polarity and names of k-points here are those of the structure with any slight distortion averaged out. To within 0.01 Å, the relaxed atoms themselves have the space group Pmm2."]}, "run_times": {"this_property": ["r²SCAN single point with band energies, 3 runs (8 atoms, 640 k-points, spin-polarised): from 2.4 min (bands at 108 k-points) to 10 min (bands at 320 k-points) on 4 vCPUs (Intel Xeon), summing to 16 min.", "BoltzTraP2, band interpolation and Boltzmann transport, 2 runs (8 atoms, 7 bands): 9 s (108 irreducible k-points) and 9 s (270 irreducible k-points) on 4 vCPUs (AMD EPYC).", "Together these used 64 vCPU-minutes."]}}